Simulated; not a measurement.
{"formula": "Sr2YTaO6", "space_group": "P2_1/c", "property": "the electronic and static permittivities, Born charges and optical vibrations at Γ", "method": {"name": "the dielectric response, starting from the crystal as relaxed in revPBE", "program": "our DFT code", "run_in": "revPBE", "as_run": ["Our DFT code calculated the response to a field and the vibrations at Γ by perturbation theory in revPBE, for the relaxed crystal."], "by_quantity": ["birefringence: revPBE, of the electrons alone, at long wavelengths; in size", "refractive index: revPBE, of the electrons alone, at long wavelengths"], "in_general": "Perturbation theory gives the electronic permittivity and, except in most magnets, the Born charges. Where it can't take the ground state's functional, another stands in. Harmonic vibrations give the ions' part. Against measurements, r²SCAN's electronic permittivity was typically 5% off (HSE06's 2%), at worst 31% high or 66% low, and the top frequency 3%. Across 120 crystals, r²SCAN's static permittivity was typically 4% off below 20, and 21% above. Our DFT code gives the electrons' response and force constants. A repeat uses VASP. Our own scripts take slopes where runs give only forces or Berry phases, impose symmetry and sum rules, find the modes, and apply Gonze and Lee's formulas."}, "notes": ["Our DFT code calculated the response to a field and the vibrations at Γ by perturbation theory in revPBE, for the relaxed crystal."], "values": {"electronic_permittivity": 4.32, "static_permittivity": 34.9, "refractive_index": 2.078, "birefringence": 0.01, "lowest_optical_vibration_at_Γ_in_cm⁻¹": 82, "highest_vibration_at_Γ_without_the_longitudinal_shift_in_cm⁻¹": 752, "highest_vibration_at_Γ_with_the_longitudinal_shift_in_cm⁻¹": 752}, "structure": {"cell": {"a": 5.879, "b": 5.964, "c": 10.201, "beta": 124.99}, "sites": [["Sr", "4e", 0.2579, 0.0354, 0.7495], ["Y", "2a", 0, 0, 0], ["Ta", "2d", 0.5, 0, 0.5], ["O", "4e", 0.1855, 0.0241, 0.2656], ["O", "4e", 0.2679, 0.6981, 0.0405], ["O", "4e", 0.3491, 0.2271, 0.0447]], "relaxed_in": "revPBE", "starting_structure": "a measured one from the Crystallography Open Database"}, "notes_on_the_results": {"notes": ["Electronic permittivity ε∞, with the ions held: 4.33 along b, and from 4.29 to 4.33 in the plane of a and c, with a mean of 4.32. Well below the gap and above the vibrations, the mean gives a refractive index of 2.078, and the birefringence is 0.010.", "Born charges in e, as means over directions: Sr +2.51, Y +4.53, Ta +6.60, O1 −2.69 (principal values −4.40, −1.95 and −1.72), O2 −2.69 (principal values −4.41, −1.89 and −1.77), O3 −2.69 (principal values −4.44, −1.86 and −1.78).", "Static permittivity, with the ions free and the cell held: 34.1 along b, and from 31.8 to 38.8 in the plane of a and c, with a mean of 34.9. Of the 30.6 that the ions add to the mean, 4.12 comes from the vibration at 186 cm⁻¹ (kinetic energy 53% Y, 33% O and 11% Ta), 3.51 from that at 183 cm⁻¹ (46% Y, 36% O and 13% Ta) and 2.58 from that at 91 cm⁻¹ (46% Ta, 30% O, 12% Y and 12% Sr). The lowest vibration that adds 0.1 or more is at 84 cm⁻¹ (81% Sr), and adds 0.96. The polar vibrations' mean frequency, weighted by what each adds and taken over inverse squares, is 144 cm⁻¹.", "Optical vibrations at Γ, without the longitudinal shift, run from 82 to 752 cm⁻¹, and number 57. The lowest one's kinetic energy is 41% Sr, 39% Ta and 14% O, and the highest one's 100% O. With the field that a long polar wave brings, the polar vibrations reach 656 cm⁻¹ at most, so the highest frequency is still the 752 of one that isn't polar."]}, "run_times": {"this_calculation": ["Our DFT code, revPBE DFPT Γ-point phonons, permittivity and Born charges with their ground state (20 atoms, 36 k-points, further k-points of its own for the field's response): 45 s on 16 vCPUs (AMD EPYC)."]}}